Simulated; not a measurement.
{"formula": "LaScMgZn", "space_group": "P4mm", "property": "a calculation that gave no result", "of": {"calculation": "magnetocrystalline anisotropy", "settings": {"functional": "r2SCAN", "self-consistent": false}}, "method": {"name": "magnetocrystalline anisotropy, for the crystal as relaxed in r²SCAN", "program": "dft"}, "caution": "The crystal's structure or ground state is in some doubt; see the notes after the results.", "structure": {"cell": {"a": 3.548, "c": 7.841}, "sites": [["La", "1a", 0, 0, 0], ["Sc", "1a", 0, 0, 0.4424], ["Mg", "1b", 0.5, 0.5, 0.6853], ["Zn", "1b", 0.5, 0.5, 0.2716]], "relaxed_in": "r²SCAN", "starting_structure": "a calculated one from the Alexandria database"}, "ground_state": {"method": "r²SCAN", "program": "dft", "energy_above_hull_meV_per_atom": 60, "magnetic_order": "ferromagnetic", "kind_of_order_is_decided_in_this_method": false}, "notes_on_the_results": {"notes": ["The anisotropy is not settled, since the spins' response to spin–orbit coupling could not be solved.", "The remaining notes are on the crystal's structure and ground state.", "The magnetic order is undecided, since a rougher run with opposed spins, which are slight within the atomic spheres, ended near or below parallel spins and wasn't followed up. DFT often gives a metal weak moments that the real one lacks, so this one's may not be real."]}, "run_times": {"this_calculation": ["r²SCAN single point with force-theorem magnetic anisotropy, stopped by an error (4 atoms, 432 k-points, spin-polarised): 29 s on 16 vCPUs (AMD EPYC)."]}}